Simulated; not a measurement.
{"formula": "Li2Ga2GeS6", "space_group": "Fdd2", "property": "phonon spectrum", "method": {"name": "harmonic phonons by finite displacements in r²SCAN", "program": "The DFT code for the forces and phonopy 4.13 for the dynamical matrices, with our own scripts for the force constants, their interpolation and the sums", "known_error": "In our tests of r²SCAN on insulators without moments, the highest optical frequency at Γ, without any longitudinal shift, was typically 1.3% from the measured one (91 crystals) and the entropy at 298 K 1.2% (62), with nine in ten within about 6 and 4%, but one soft polar mode was 30% too low. Those tests had phonopy's usual interpolation, and not this one, which hasn't been tested against measurement. It's least sure for the softest sound waves, which it can make too stiff or too soft, and so for the displacements, above all in layers, chains or molecules."}, "notes": ["The force constants are from frozen waves at 5 distinct wavevectors, on a superlattice that is at least 13 Å across.", "The LO–TO splitting is from Born charges and ε∞ found by perturbation theory with r²SCAN.", "The optical frequencies at Γ are without the shift of the longitudinal modes.", "The sums over the modes are given whether or not the crystal survives to each temperature, and leave out anharmonicity and thermal expansion.", "An instability between the calculated wavevectors could be missed, as could a weak one to a uniform strain.", "The Debye temperature is that of a Debye spectrum with the same mean frequency, and can lie far from the usual one, which rests on the sound waves.", "Wavevectors q are in the reciprocal axes of the conventional cell. After ≡ comes the shortest equivalent one.", "The remaining notes are on the crystal's structure and ground state.", "The gap in r²SCAN is typically 20 to 30% too narrow, by our tests."], "structure": {"cell": {"a": 12.245, "b": 22.861, "c": 6.861}, "sites": [["Li", "16b", 0.0824, 0.2035, 0], ["Ga", "16b", 0.1108, 0.1161, 0.5563], ["Ge", "8a", 0, 0, 0.2645], ["S", "16b", 0.0574, 0.427, 0.5796], ["S", "16b", 0.067, 0.3685, 0.1062], ["S", "16b", 0.1022, 0.2735, 0.692]], "relaxed_in": "r²SCAN", "starting_structure": "a calculated one from the Materials Project"}, "values": {"has_imaginary_modes": false, "highest_frequency_cm-1": 426, "optical_frequencies_at_gamma_cm-1": [54, 58, 64, 68, 81, 92, 96, 98, 101, 107, 110, 110, 118, 127, 130, 130, 133, 136, 143, 154, 156, 161, 163, 164, 170, 172, 176, 180, 182, 193, 196, 218, 220, 239, 242, 280, 281, 281, 294, 298, 304, 311, 327, 330, 331, 335, 340, 352, 353, 356, 365, 366, 367, 370, 374, 376, 382, 386, 393, 403, 408, 412, 417], "highest_longitudinal_frequency_at_gamma_cm-1": 426, "frequencies_at_zone_boundary_cm-1": {"q = (0, 1, 0)": [24, 24, 39, 39, 63, 63, 84, 84, 86, 86, 96, 96, 111, 111, 113, 113, 122, 122, 133, 133, 143, 143, 150, 150, 162, 162, 172, 172, 175, 175, 179, 179, 206, 206, 219, 219, 242, 242, 280, 280, 295, 295, 302, 302, 320, 320, 330, 330, 347, 347, 353, 353, 361, 361, 366, 366, 376, 376, 382, 382, 392, 392, 408, 408, 419, 419], "q = (1/2, 1/2, 1/2)": [40, 47, 56, 60, 67, 74, 77, 88, 93, 98, 102, 104, 109, 112, 112, 120, 120, 123, 133, 138, 140, 142, 147, 149, 156, 159, 164, 168, 174, 178, 196, 197, 204, 210, 222, 222, 234, 241, 280, 284, 288, 293, 301, 302, 310, 316, 328, 330, 333, 340, 349, 351, 355, 360, 366, 368, 373, 381, 383, 389, 392, 396, 404, 416, 418, 420], "q = (0, 0, 1) ≡ (1, 1, 0)": [49, 49, 66, 66, 70, 70, 89, 89, 95, 95, 103, 103, 109, 109, 125, 125, 127, 127, 136, 136, 143, 143, 143, 143, 157, 157, 166, 166, 177, 177, 185, 185, 198, 198, 230, 230, 244, 244, 276, 276, 286, 286, 306, 306, 313, 313, 330, 330, 333, 333, 353, 353, 354, 354, 371, 371, 373, 373, 395, 395, 399, 399, 410, 410, 419, 419], "q = (1, 0, 0)": [59, 59, 63, 63, 74, 74, 82, 82, 97, 97, 101, 101, 112, 112, 120, 120, 124, 124, 135, 135, 142, 142, 149, 149, 156, 156, 167, 167, 179, 179, 184, 184, 197, 197, 229, 229, 244, 244, 274, 274, 288, 288, 307, 307, 313, 313, 327, 327, 336, 336, 348, 348, 358, 358, 367, 367, 376, 376, 395, 395, 400, 400, 410, 410, 419, 419]}, "dispersion_cm-1": {"(ζ, 0, 0)": {"ζ = 0": [0, 0, 0, 54, 59, 64, 68, 81, 92, 97, 98, 102, 107, 110, 110, 118, 130, 130, 131, 133, 136, 144, 154, 156, 161, 164, 164, 170, 172, 176, 180, 193, 196, 196, 218, 220, 240, 242, 280, 281, 294, 298, 300, 304, 311, 327, 330, 331, 335, 340, 352, 353, 356, 365, 367, 370, 371, 376, 382, 386, 393, 403, 408, 411, 412, 426], "ζ = 1/2*": [33, 36, 59, 61, 67, 78, 78, 84, 88, 90, 97, 107, 107, 112, 115, 121, 123, 127, 130, 136, 136, 147, 148, 153, 158, 160, 161, 171, 172, 179, 180, 188, 205, 208, 218, 219, 241, 245, 273, 282, 293, 295, 298, 306, 314, 319, 327, 331, 337, 337, 349, 352, 355, 364, 366, 369, 371, 380, 387, 390, 395, 404, 410, 410, 414, 424], "ζ = 1": [59, 59, 63, 63, 74, 74, 82, 82, 97, 97, 101, 101, 112, 112, 120, 120, 124, 124, 135, 135, 142, 142, 149, 149, 156, 156, 167, 167, 179, 179, 184, 184, 197, 197, 229, 229, 244, 244, 274, 274, 288, 288, 307, 307, 313, 313, 327, 327, 336, 336, 348, 348, 358, 358, 367, 367, 376, 376, 395, 395, 400, 400, 410, 410, 419, 419]}, "(0, ζ, 0)": {"ζ = 0": [0, 0, 0, 54, 58, 64, 70, 81, 92, 96, 98, 101, 107, 110, 110, 118, 127, 130, 130, 133, 136, 143, 154, 156, 161, 163, 164, 170, 172, 176, 180, 182, 196, 215, 218, 220, 239, 244, 280, 281, 291, 298, 300, 304, 311, 327, 331, 335, 340, 352, 353, 354, 356, 365, 366, 367, 374, 376, 382, 386, 390, 393, 407, 408, 417, 421], "ζ = 1/2*": [15, 18, 34, 45, 47, 74, 76, 82, 90, 92, 98, 100, 106, 108, 115, 117, 121, 124, 131, 137, 139, 144, 149, 155, 161, 163, 169, 170, 175, 175, 179, 181, 199, 212, 219, 220, 240, 244, 280, 280, 292, 297, 301, 303, 314, 326, 331, 331, 343, 350, 352, 354, 358, 364, 365, 367, 374, 376, 382, 384, 391, 393, 408, 408, 417, 420], "ζ = 1": [24, 24, 39, 39, 63, 63, 84, 84, 86, 86, 96, 96, 111, 111, 113, 113, 122, 122, 133, 133, 143, 143, 150, 150, 162, 162, 172, 172, 175, 175, 179, 179, 206, 206, 219, 219, 242, 242, 280, 280, 295, 295, 302, 302, 320, 320, 330, 330, 347, 347, 353, 353, 361, 361, 366, 366, 376, 376, 382, 382, 392, 392, 408, 408, 419, 419]}, "(0, 0, ζ)": {"ζ = 0": [0, 0, 0, 54, 58, 64, 68, 81, 92, 96, 98, 101, 109, 110, 110, 118, 127, 130, 130, 133, 136, 143, 156, 156, 161, 163, 164, 170, 173, 176, 182, 184, 193, 196, 220, 239, 242, 250, 281, 281, 290, 294, 298, 304, 312, 327, 330, 332, 335, 340, 352, 354, 356, 366, 367, 370, 374, 375, 382, 383, 393, 403, 408, 411, 411, 417], "ζ = 1/2*": [36, 38, 60, 66, 71, 75, 80, 84, 86, 98, 106, 107, 108, 111, 118, 120, 122, 127, 127, 132, 140, 145, 147, 149, 152, 159, 161, 171, 176, 178, 197, 200, 201, 208, 220, 221, 236, 246, 279, 286, 289, 292, 299, 301, 310, 317, 331, 332, 332, 337, 350, 352, 353, 359, 369, 370, 375, 377, 384, 387, 390, 397, 405, 411, 417, 421], "ζ = 1": [49, 49, 66, 66, 70, 70, 89, 89, 95, 95, 103, 103, 109, 109, 125, 125, 127, 127, 136, 136, 143, 143, 143, 143, 157, 157, 166, 166, 177, 177, 185, 185, 198, 198, 230, 230, 244, 244, 276, 276, 286, 286, 306, 306, 313, 313, 330, 330, 333, 333, 353, 353, 354, 354, 371, 371, 373, 373, 395, 395, 399, 399, 410, 410, 419, 419]}}, "density_of_states": {"bin_width_cm-1": 25, "percent_of_modes": [0, 3, 5, 7, 10, 9, 9, 5, 4, 5, 0, 6, 6, 7, 9, 7, 6, 0]}, "mean_frequency_cm-1": 227, "mean_frequency_by_element_cm-1": {"Li": 210, "Ga": 187, "Ge": 211, "S": 249}, "debye_temperature_of_the_mean_frequency_K": 436, "widest_gap_cm-1": 21, "branch_groups": [{"branches": 38, "range_cm-1": [0, 251], "kinetic_energy_percent": {"S": 45, "Li": 22, "Ga": 22, "Ge": 10}}, {"branches": 28, "range_cm-1": [272, 426], "kinetic_energy_percent": {"S": 67, "Ga": 13, "Li": 12}}], "zero_point_energy_meV_per_atom": 42.3, "vibrational_free_energy_meV_per_atom": {"50 K": 42, "100 K": 39, "200 K": 24, "298 K": -1, "600 K": -118, "1000 K": -332}, "vibrational_entropy_J_per_K_mol_atoms": {"50 K": 2.9, "100 K": 8.9, "200 K": 20.0, "298 K": 28.4, "600 K": 44.7, "1000 K": 57.2}, "isochoric_heat_capacity_J_per_K_mol_atoms": {"50 K": 5.5, "100 K": 12.3, "200 K": 19.5, "298 K": 22.1, "600 K": 24.2, "1000 K": 24.7}, "isochoric_specific_heat_at_298_K_J_per_g_K": 0.582, "mean_on_site_force_constant_N_per_m": {"Li": 20, "Ga": 201, "Ge": 267, "S": 145}, "rms_displacement_along_one_axis_at_298_K_Å": {"Li": 0.208, "Ga": 0.11, "Ge": 0.103, "S": 0.121}, "rms_displacement_along_one_axis_at_0_K_Å": {"Li": 0.117, "Ga": 0.045, "Ge": 0.043, "S": 0.056}, "rms_displacement_by_axis_at_298_K_Å": {"Li": {"a": 0.202, "b": 0.226, "c": 0.195}, "Ga": {"a": 0.1, "b": 0.113, "c": 0.118}, "Ge": {"a": 0.103, "b": 0.097, "c": 0.11}, "S": {"a": 0.114, "b": 0.126, "c": 0.122}}}, "ground_state": {"method": "r²SCAN", "program": "dft", "energy_above_hull_meV_per_atom": 33, "magnetic_order": "none"}, "notes_on_the_results": {"notes": ["For the interpolation, each force constant, apart from the dipoles' part, which is summed by Ewald's method, is shared among its pair's periodic images, with weights that fall as the seventh power of their distance, and the shares are then adjusted to meet Born and Huang's conditions of rotational invariance and zero stress. That leaves the modes at the superlattice's own wavevectors as they were calculated.", "The zone's boundary is listed only where a wave doubles the cell. The softest mode there has 47% of its kinetic energy on S, 33% on Ga and 16% on Ge.", "The dispersion's lines are in the reciprocal axes of the conventional cell, and run from Γ up to the wave that doubles the primitive cell. A point with * is interpolated, which is least sure for the lowest branches, and can make a real mode imaginary, or an imaginary one real. At ζ = 0 the longitudinal modes have their shift for that direction."]}, "run_times": {"this_property": ["r²SCAN single point (22 atoms, 4×4×4 k-mesh): 39 s on 4 vCPUs (AMD EPYC).", "r²SCAN single point, 151 runs: from 12 s (22 atoms, 4×4×4 k-mesh) to 36 s (44 atoms, 32 k-points) on 16 vCPUs, summing to 61 min.", "r²SCAN DFPT permittivity and Born charges with their ground state (22 atoms, 20 k-points, further k-points of its own for the field's response): 24 s on 16 vCPUs (AMD EPYC).", "phonopy, phonon spectrum and thermal properties from given force constants (22 atoms): 8 s on 4 vCPUs (AMD EPYC).", "phonopy, phonon spectrum and thermal properties from given force constants (22 atoms): 63 s on 1 vCPU (Intel Xeon).", "phonopy, phonon density of states from given force constants (22 atoms): 21 s on 1 vCPU (Intel Xeon).", "phonopy, phonon dispersion from given force constants (22 atoms): 1 s on 1 vCPU (Intel Xeon).", "Together these used 16 vCPU-hours."]}}